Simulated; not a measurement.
{"formula": "LiGdOSe", "space_group": "P4/nmm", "property": "magnetic ordering temperature, exchange couplings and magnons", "method": {"name": "r²SCAN fit to collinear orders' energies, with a classical Monte Carlo", "program": "The DFT code and UppASD 6.0.2", "known_error": "Our tests had too few crystals with such spins to give its error."}, "notes": ["The couplings are from the energies of collinear orders, with the relaxed crystal held. 14 runs were made, in cells of up to 32 atoms. The k-meshes have 16 to 64 points.", "The Curie–Weiss temperature is much rougher than an ordering temperature, and can have the wrong sign where couplings compete.", "A coupling's neighbours are the number of such pairs that an atom of its first site has, on average.", "With the same couplings, quantum spins S would have mean-field and Curie–Weiss temperatures (S + 1)/S times as large as these classical ones.", "The model leaves out the spins' dipolar energy, which matters where they order at a few kelvin.", "The remaining notes are on the crystal's structure and ground state.", "The gap in r²SCAN is typically 20 to 30% too narrow, by our tests.", "r²SCAN can choose the wrong magnetic order, or give one to a crystal that really has none."], "caution": "Some of these results are doubtful; see the notes after them.", "values": {"neel_temperature_K": 2.3, "mean_field_temperature_K": 12, "curie_weiss_temperature_K": -26, "model_keeps_the_order": true, "magnon_bandwidth_meV": 0.85, "fastest_magnon_speed_km_per_s": 0.19, "mean_spins_with_what_they_induce_μB": {"Gd": 7.0}, "chief_couplings": [{"pair": "Gd–Gd", "distance_Å": 3.59, "neighbours": 4, "spins": "opposed", "J_meV": -1.22}, {"pair": "Gd–Gd", "distance_Å": 3.94, "neighbours": 4, "spins": "parallel", "J_meV": -0.45}, {"pair": "Gd–Gd", "distance_Å": 5.57, "neighbours": 4, "spins": "parallel", "J_meV": -0.02}]}, "structure": {"origin_choice": 2, "cell": {"a": 3.938, "c": 8.935}, "sites": [["Li", "2a", 0.75, 0.25, 0], ["Gd", "2c", 0.25, 0.25, 0.3728], ["O", "2b", 0.75, 0.25, 0.5], ["Se", "2c", 0.25, 0.25, 0.8223]], "relaxed_in": "r²SCAN", "starting_structure": "a calculated one, made by putting other elements into a structure from the Materials Project or the Crystallography Open Database and relaxing it with the learned potential PET-OMat"}, "ground_state": {"method": "r²SCAN", "program": "dft", "energy_above_hull_meV_per_atom": 9, "magnetic_order": "antiferromagnetic"}, "notes_on_the_results": {"notes": ["They are fitted to E = −Σ J e·e over pairs of unit vectors, so a positive J favours parallel spins. There are 5 couplings, out to 7.2 Å, which take in those of longer bonds. Of the couplings, 2 are too small to tell from none, and taken as none. The fit misses the energies by 0.02 meV per spin, where those energies span 4.9 meV per spin.", "All of one atom's couplings add up to: Gd +3.03 meV. In such a sum each counts as positive where it favours this order. In the model, parallel spins lie 4.9 meV per spin above this order, with the structure held.", "In the model this order is stable against every small turn, so no spiral, canting or other order lies lower.", "In one direction its order has next to no stiffness, since its layers or chains are hardly coupled or since couplings cancel, and a lone layer or chain of such spins never quite orders. So the Monte Carlo's figure is only an estimate: the temperature at which the order spreads across the finite sample that was simulated, or across one of its layers. Whether and where the real crystal orders would depend on its anisotropy and on quantum fluctuations, which are left out. Couplings that oppose this order cancel 38% of those that favour it. The Monte Carlo's figure is sensitive to errors in that share.", "The magnons are from linear spin-wave theory without anisotropy. The long waves' speed in the slowest direction couldn't be settled."]}, "run_times": {"this_property": ["r²SCAN single point, 14 runs (spin-polarised): from 9 s (8 atoms, 64 k-points) to 71 s (32 atoms, 16 k-points) on 4 vCPUs (Intel Xeon), summing to 7.6 min.", "UppASD, classical Heisenberg Monte Carlo temperature scan with the model's ground state and spin waves, 2 runs (2 spins and 12 couplings per cell, supercells of some thousands of spins): 52 s to 5.4 min each on 16 vCPUs (AMD EPYC).", "Together these used 2.2 vCPU-hours."]}}